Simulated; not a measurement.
{"formula": "PrOBr", "space_group": "P4/nmm", "property": "point defect", "of": {"defect": "O vacancy"}, "method": {"name": "DD-RSH-CAM supercell at one k-point, with the atoms held where r²SCAN+rVV10 left them after a search in PBEsol, and corrected for its size", "program": "VASP 6.6.1, with our DFT code for the band gap and the permittivities, and pydefect 0.10.1 for the correction", "known_error": "Seven anion vacancies' levels were 0.2 eV from measured ones on average."}, "notes": ["Charges from +2 to 0 were calculated, in a supercell of 48 atoms whose images lie 11.0 Å apart. There, at one mean-value k-point, away from Γ, VASP relaxed six defect structures with PBEsol, and then, with r²SCAN+rVV10, the best at each charge that the defect held. A relaxation stops, often at its first step in the second functional, once it is predicted to gain under 4 meV more in the first or 8 meV in the second, and that gain is counted. One that runs out of steps may have up to 50 meV left. The size correction (after Kumagai and Oba) uses a static permittivity of 10.6 to 13.8 by axis.", "In our tests on nine oxides of Zn, Cd or main-group metals, DD-RSH-CAM's gap was always wider than the measured one, by 0.7 eV on average. So this gap may be too wide, and levels may lie nearer one edge or both than is given.", "The remaining notes are on the crystal's structure and ground state.", "Pr is calculated as trivalent, with its 4f electrons held in the core, so their moment and levels are left out. Its PAW file is pslibrary's, regenerated with an added f projector that was set by agreement with VASP.", "Pr's filled 4f level can really lie above the anions' bands, and narrow the gap greatly.", "The gap in r²SCAN+rVV10 is usually too narrow, unless a real 4f level lies inside it."], "caution": "Some of these results are doubtful; see the notes after them.", "values": {"host_band_gap_eV": 6.42, "stable_charges": [2, 1, 0], "further_charges_may_be_stable": true, "transition_levels": [{"charges": "+2/+1", "above_valence_band_eV": 3.11, "below_conduction_band_eV": 3.31}, {"charges": "+1/0", "above_valence_band_eV": 4.05, "below_conduction_band_eV": 2.37}]}, "structure": {"origin_choice": 2, "cell": {"a": 4.107, "c": 7.364}, "sites": [["Pr", "2c", 0.25, 0.25, 0.1613], ["O", "2a", 0.75, 0.25, 0], ["Br", "2c", 0.25, 0.25, 0.636]], "relaxed_in": "r²SCAN+rVV10", "starting_structure": "a measured one from the Crystallography Open Database"}, "ground_state": {"method": "r²SCAN+rVV10", "program": "our DFT code", "energy_above_hull_meV_per_atom": 0, "magnetic_order_without_4f_moments": "none"}, "notes_on_the_results": {"notes": ["VASP then ran DD-RSH-CAM on three of the defect's structures and on the perfect cell, with the atoms held. Those are the states that were stable in r²SCAN or might become so, and the hybrid hasn't tested any other charge. The valence-band top is the perfect cell's highest level, moved by r²SCAN's step from its k-point to the true top, and the gap of 6.4 eV is DD-RSH-CAM's by our DFT code. The 4f electrons of Pr are held in the core, so any band edge, level or trapping that they would bring is left out. DD-RSH-CAM's share of exact exchange falls from 100% at short range to 22% at long range, which is the inverse of the crystal's electronic permittivity, and is half way between at 0.4 Å.", "As the Fermi level rises through the gap, the defect's charge goes from +2 to +1, then 0. (+2/+1) lies 3.11 eV above the valence-band top and 3.31 eV below the conduction-band bottom. (+1/0) lies 4.05 eV above the valence-band top and 2.37 eV below the conduction-band bottom. No negative state was found to be stable in the gap.", "Counting from the valence-band top, the study from r²SCAN+rVV10's energies, in HSE06's gap of 5.5 eV, has (+2/+1) at 2.60 eV; (+1/0) at 3.66 eV. That puts (+2/+1) 2.93 eV and (+1/0) 1.87 eV below HSE06's conduction-band bottom.", "At a charge of +2, its 4 nearest Pr (at first 2.37 Å away) move about 0.25 Å outwards. At a charge of +1, with one unpaired electron and 89% of the atoms' spin on four Pr, its 4 nearest Pr (at first 2.37 Å away) move about 0.1 Å outwards. At a charge of 0, its 4 nearest Pr (at first 2.37 Å away) move about 0.05 Å outwards.", "At a charge of +2, DD-RSH-CAM leaves a force of 1.0 eV/Å, net of any in the perfect cell, on an atom, so that state might gain up to some tenths of an eV by relaxing.", "No run was made at a negative charge, since the search stops where PBEsol shows no level of the defect's own for more electrons, so such a state isn't ruled out."]}, "run_times": {"this_property": ["Our DFT code, r²SCAN DFPT permittivity and Born charges with their ground state (6 atoms, 64 k-points, 64-point k-mesh for the field's response in a reduced basis, 288-point k-mesh for the sum of the electric susceptibility): 59 s on 4 vCPUs (AMD EPYC).", "Our DFT code, RPA@r²SCAN dielectric matrix at one q-point with its ground state (6 atoms, 4 k-points, 1,115 empty bands, 150 eV screening cutoff): 13 s on 16 vCPUs (AMD EPYC).", "Our DFT code, DD-RSH-CAM single point (6 atoms, 75 k-points): 15 s on 16 vCPUs (AMD EPYC).", "Our DFT code, DD-RSH-CAM's screened stand-in single point with band energies (6 atoms, 75 k-points, bands at 3 k-points): 38 s on 16 vCPUs (AMD EPYC).", "Our DFT code, r²SCAN single point, 2 runs (6 atoms): 6 s (64 k-points) and 9 s (294 k-points) on 4 vCPUs (AMD EPYC).", "Our DFT code, r²SCAN single point with band energies, 3 runs (6 atoms): from 5 s (144 k-points, bands at 4 k-points) to 8 s (64 k-points, bands at 66 k-points) on 4 vCPUs (AMD EPYC), summing to 20 s.", "Our DFT code, HSE06 single point with band energies (6 atoms, 75 k-points, bands at 3 k-points): 34 s on 16 vCPUs (AMD EPYC).", "Our DFT code, r²SCAN DFPT Γ-point phonons, permittivity and Born charges with their ground state (6 atoms, 64 k-points, 64-point k-mesh for the field's response in a reduced basis, 288-point k-mesh for the sum of the electric susceptibility): 91 s on 4 vCPUs (AMD EPYC).", "pydefect, finite-size charge corrections, 8 runs: 2 to 3 s each on 4 vCPUs (AMD EPYC), summing to 19 s.", "Its runs, timed or not, include those on the perfect crystal, and the semilocal search for the defect's structures."]}}